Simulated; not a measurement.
{"reaction": "BHEt2 → BHEt + Et", "what": "Loss of Et from diethylborane as a radical, in the gas", "ligands": {"Et": "ethyl"}, "about": "Each species is calculated as one uncharged molecule in vacuum, in its lowest form found, whatever its form in a real solid, liquid or vapour. Molecules are chosen to fill series, and some have never been made.", "series": ["Loss of Et from MHEt2 as a radical, in the gas", "Loss of X from BHX2 as a radical, in the gas", "Loss of Et from BEtₙH₃₋ₙ as a radical, in the gas"], "method": {"program": "The DFT code, in Gaussian basis sets, with all electrons and scalar relativity (X2C).", "structures": "Shapes, conformers and spins were searched with the learned potential OrbMol-v2. The lowest few of each spin were then relaxed in PBE0-D3(BJ), which also gave the harmonic vibrations. That used x2c-TZVPPall on C and H, and the energies' basis on other atoms.", "energies": "Single points on those structures, each with a search for lower electronic states, in x2c-TZVPPall (quadruple zeta from K on) with added diffuse functions, and with no counterpoise correction. Open shells are unrestricted, and so is a singlet where that lowers it. Each species has the spin that is lowest in ωB97M-V, which is the main method. ωB97M(2) is a double hybrid.", "CCSD(T)": "On restricted Hartree–Fock orbitals, in x2c-TZVPPall, plus MP2's change on going to x2c-QZVPPall with added diffuse functions. Hf to Hg instead have cc-pwCVTZ-PP and cc-pwCVQZ-PP, with core potentials. The valence is correlated, with any shells just under it, and the rest is frozen. It isn't extrapolated to a complete basis.", "thermal_terms": "An ideal gas at 1 bar, of rigid rotors with PBE0-D3(BJ)'s unscaled harmonic vibrations. The entropy of modes under about 100 cm⁻¹ is damped by Grimme's formula. Only one conformer counts, so entropies and free energies of floppy molecules are rough. All the methods share these terms, and the spin–orbit shift.", "charges_and_bond_orders": "Intrinsic charges and spin populations come from the DFT code's own form of intrinsic atomic orbitals, and bond orders are Wiberg–Mayer indices in similar orbitals.", "spin_orbit_coupling": "Only degenerate radicals' first-order lowering is counted, from their PBE0 orbitals, or for a free atom from the DFT code's built-in PBE atom."}, "check_against_measurements": "This reaction counts as unchecked, as the check had too few cases like it. On 36 measured main-group bond enthalpies (nearly all to H, halogens or alkyls, and none of them to Ga or In), ωB97M-V is off by a mean of 10 kJ/mol (3.1%), and passes the marks that were set beforehand.", "check_of_the_search": "Of 139 random reactions that were searched again, with 2.5 times the effort and other random starts, 0 of 263 species and 2 of 32 saddles came out over 4 kJ/mol lower. The largest fall in a barrier was 41 kJ/mol (13%). The reaction enthalpies moved by a mean of 0.1 kJ/mol (0.04%). That leaves out 1 whose repeat hadn't ended.", "products_less_reactants": {"enthalpy_at_298_K_kJ_per_mol": {"ωB97M-V": 426.8, "PBE0-D3(BJ)": 407.9, "r²SCAN-D4": 387.6, "ωB97M(2)": 425.6, "CCSD(T)": 418.0}, "agreement": "The 5 values agree on its sign. They span 39 kJ/mol, or 9% of ωB97M-V's.", "its_parts_kJ_per_mol": {"ωB97M-V electronic energy": 446.3, "spin–orbit shift": 0.0, "PBE0-D3(BJ) zero-point energy": -25.1, "heating to 298 K": 5.5}, "PBE0-D3(BJ)_entropy_at_298_K_J_per_mol_K": 192, "ωB97M-V_Gibbs_energy_at_1_bar_kJ_per_mol": {"298 K": 369, "500 K": 329, "700 K": 289}, "D3(BJ)_dispersion's_part_of_PBE0's_value_kJ_per_mol": 7.7}, "the_broken_bond_in_PBE0-D3(BJ)": {"ligand": "Et", "distances_Å": {"B–C": 1.561}, "bond_order": 1.05, "relaxed_force_constant_N_per_m": 375, "ligand's_intrinsic_charge_e": -0.11, "ligand's_Bader_charge_e": -0.66, "electronic_energy_to_part_the_unrelaxed_fragments_kJ_per_mol": 476, "their_relaxation_afterwards_kJ_per_mol": {"the rest": -7, "the ligand": -41}}, "ceilings_on_the_rate": {"method": "A rough ceiling, as no path was searched: the equilibrium constant, times the rate at which the two products would rejoin if every collision of hard spheres 5 Å across did so, and at most kT/h. A barrier to rejoining, a change of spin or the need to line up makes the real rate lower, perhaps by powers of ten. It's the forward rate alone, in the high-pressure limit, so a small molecule at a reactor's pressure can be far slower, and a surface far faster. The rates aren't checked against measurements, and an error of 10 kJ/mol changes one 8-fold at 300 °C. The methods share their entropies, whose error can be tenfold too, and isn't in the spread.", "200 °C": {"log10_of_the_rate_per_s": {"ωB97M-V": -27.0, "PBE0-D3(BJ)": -24.9, "r²SCAN-D4": -22.6, "ωB97M(2)": -26.8, "CCSD(T)": -26.0}, "spread_across_methods_in_powers_of_ten": 4.3, "in_ωB97M-V": {"set_by": "the products' parting", "ΔH_kJ_per_mol": 428, "log10_of_the_prefactor_of_exp(−ΔH/RT)_per_s": 20.2}}, "300 °C": {"log10_of_the_rate_per_s": {"ωB97M-V": -18.7, "PBE0-D3(BJ)": -17.0, "r²SCAN-D4": -15.2, "ωB97M(2)": -18.6, "CCSD(T)": -17.9}, "spread_across_methods_in_powers_of_ten": 3.6, "in_ωB97M-V": {"set_by": "the products' parting", "ΔH_kJ_per_mol": 428, "log10_of_the_prefactor_of_exp(−ΔH/RT)_per_s": 20.2}}, "400 °C": {"log10_of_the_rate_per_s": {"ωB97M-V": -13.0, "PBE0-D3(BJ)": -11.5, "r²SCAN-D4": -9.9, "ωB97M(2)": -12.9, "CCSD(T)": -12.3}, "spread_across_methods_in_powers_of_ten": 3.0, "in_ωB97M-V": {"set_by": "the products' parting", "ΔH_kJ_per_mol": 427, "log10_of_the_prefactor_of_exp(−ΔH/RT)_per_s": 20.2}}}, "species": [{"species": "BHEt2", "name": "diethylborane", "formula": "C4H11B", "spin": "singlet", "starts_relaxed": {"by the learned potential": 32, "by DFT, until clearly higher": 3}, "in_PBE0-D3(BJ)": {"bonds_to_the_centre": [{"ligand": "H", "count": 1, "distances_Å": {"B–H": 1.205}, "bond_order": 0.96, "relaxed_force_constant_N_per_m": 352, "ligand's_intrinsic_charge_e": 0.0}, {"ligand": "Et", "count": 2, "distances_Å": {"B–C": 1.561}, "bond_order": 1.05, "relaxed_force_constant_N_per_m": 375, "ligand's_intrinsic_charge_e": -0.11}], "angles_degrees": {"C–B–C": [124], "C–B–H": [117, 119]}, "centre's_charge_e": {"intrinsic": 0.22, "Bader": 1.96}, "dipole_moment_D": 0.53, "highest_filled_level_eV": -8.21, "orbital_gap_eV": 7.55, "zero_point_energy_kJ_per_mol": 372.7, "entropy_at_298_K_J_per_mol_K": 349, "strongest_harmonic_infrared_bands_[cm⁻¹,km/mol]": [[1182, 47], [1358, 102], [2547, 158], [3043, 80], [3113, 123]], "atoms_Å": "B 0.000 0.000 0.000; H 1.085 0.488 0.191; C -2.330 -0.733 1.038; C -0.957 -0.106 1.229; H -2.926 -0.174 0.312; H -2.900 -0.765 1.969; H -2.253 -1.757 0.666; H -0.397 -0.632 2.017; H -1.047 0.909 1.642; C 0.564 -0.154 -2.570; C -0.360 -0.531 -1.421; H 0.558 0.925 -2.740; H 0.277 -0.634 -3.508; H 1.596 -0.437 -2.353; H -1.405 -0.295 -1.657; H -0.378 -1.628 -1.295"}}, {"species": "BHEt", "name": "ethylhydridoboron", "formula": "C2H6B", "spin": "doublet", "⟨S²⟩_in_ωB97M-V": 0.751, "starts_relaxed": {"by the learned potential": 24, "by DFT, until clearly higher": 2}, "in_PBE0-D3(BJ)": {"bonds_to_the_centre": [{"ligand": "H", "count": 1, "distances_Å": {"B–H": 1.196}, "bond_order": 0.98, "relaxed_force_constant_N_per_m": 370, "ligand's_intrinsic_charge_e": 0.03}, {"ligand": "Et", "count": 1, "distances_Å": {"B–C": 1.536}, "bond_order": 1.11, "relaxed_force_constant_N_per_m": 393, "ligand's_intrinsic_charge_e": -0.1}], "angles_degrees": {"C–B–H": [128]}, "centre's_charge_e": {"intrinsic": 0.07, "Bader": 1.32}, "centre's_intrinsic_spin_population": 0.96, "dipole_moment_D": 1.21, "highest_filled_level_eV": -5.44, "orbital_gap_eV": 3.89, "zero_point_energy_kJ_per_mol": 191.8, "entropy_at_298_K_J_per_mol_K": 286, "strongest_harmonic_infrared_bands_[cm⁻¹,km/mol]": [[1495, 17], [2622, 120], [2973, 18], [3050, 30], [3125, 45]], "atoms_Å": "B 0.000 0.000 0.000; H 0.410 0.536 -0.987; C -0.779 -1.976 1.566; C -0.212 -1.503 0.233; H -0.863 -3.064 1.607; H -1.771 -1.557 1.738; H -0.145 -1.656 2.394; H -0.825 -1.866 -0.608; H 0.772 -1.964 0.040"}}, {"species": "Et", "name": "ethyl radical", "formula": "C2H5", "smiles": "[CH2]C", "spin": "doublet", "⟨S²⟩_in_ωB97M-V": 0.753}], "run_times": ["search over shapes, conformers and spins, with the learned potential OrbMol-v2, 3 runs (7 to 16 atoms): 14 to 47 s each on 4 vCPUs (AMD EPYC, Intel Xeon).", "PBE0-D3(BJ) relaxations and vibrations, in the DFT code, 3 runs (7 to 16 atoms): 20 to 88 s each on 4 vCPUs (AMD EPYC).", "single points in four functionals, with PBE0's charges and bond orders, in the DFT code, 3 runs (7 to 16 atoms): 19 to 62 s each on 4 vCPUs (AMD EPYC).", "CCSD(T) in a triple-zeta basis, and MP2 in a quadruple-zeta one, in the DFT code (16 atoms): 29 s on 16 vCPUs (AMD EPYC).", "CCSD(T) in a triple-zeta basis, and MP2 in a quadruple-zeta one, in the DFT code (9 atoms): 33 s on 8 vCPUs (AMD EPYC).", "CCSD(T) in a triple-zeta basis, and MP2 in a quadruple-zeta one, in the DFT code (7 atoms): 9 s on 4 vCPUs (AMD EPYC).", "PBE0-D3(BJ) single points of the two unrelaxed fragments, in the DFT code (9 atoms): 7 s on 4 vCPUs (AMD EPYC)."]}